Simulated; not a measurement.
{"material": "amorphous Si₂N₂O", "defect": "Te in place of Si", "method": "These results are calculated by density functional theory, in the hybrid HSE06 unless a key names another functional. The film is modelled by 6 periodic cells, with no surface, which were chosen from 32 for a low energy, a wide gap and few dangling bonds. First the learned potential PET-MAD-S 1.6 quenched 1 from the melt at about 60 K/ps, with springs to keep hot anions from pairing; learned NEP potentials quenched 5 from the melt at about 4 K/ps and a chosen density, with springs against gas molecules, and the learned PET-MAD-S 1.6 annealed those. r²SCAN then aged each by keeping whichever of over 100 local disturbances lowered it, and r²SCAN+rVV10 relaxed it to zero stress. Plain r²SCAN then relaxed its atoms once more. Each site is a random Si atom of a cell. The film only relaxes about the defect, and isn't melted or annealed with it, so an impurity that was there during growth may be bonded otherwise. Our plane-wave PAW DFT code relaxed each charge at fixed volume and spin, first in r²SCAN (500 eV) from distorted starts and from the neighbouring charges' structures, and then in HSE06 (450 eV) from the best of those, at the k-point (¼, ¼, ¼), with Γ too for the band edges. Spin–orbit coupling and zero-point motion are left out. Charged cells have Kumagai and Oba's correction, and vertical levels that of Gake et al., both in our own code, with the film's dielectric constants from perturbation theory in r²SCAN, at Γ in one to three of its cells.", "known_error": "In our tests, mostly on vacancies, H and main-group guests in oxides and nitrides, a site's thermodynamic level in HSE06 moved by 0.05 eV in VASP at the same structures (root mean square), by 0.2 in a cell four times as large, and by 0.2 with 60% more starts, which moved a mean of six sites by 0.1. Most hardly moved, and a few by 1 eV or more. Those starts moved HSE06's vertical levels by 0.4 eV, and formation energies in both HSE06 and r²SCAN by 0.2, apart from two sites in Si₃N₄. Where we compared them, HSE06's gaps of such cells lay from about 1.5 eV under measured ones (SiO₂ and AlN) to about 1 over (Nb₂O₅), so whether a level near an edge is in a real film's gap isn't settled.", "check_against_measurements": "We found no measured level of an identified defect in an amorphous nitride. In HSE06, eleven vertical levels in amorphous oxides were 0.9 eV from measured absorption, photoemission and detrapping energies (root mean square), which misses our bar of 0.6, though an absorption also has the attraction that these leave out. The error in a change was 1.2 eV, against 2.1 for predicting none. HSE06's thermodynamic levels in two silicate glasses failed against redox potentials in melts: under 80% of pairs were in order, and changes were worse than predicting none. A melt compensates each charge and these cells don't, and the errors follow the defect's charge, by about 1 eV for each unit.", "definitions": "A level is the Fermi level at which two relaxed charges are equal in energy, whatever barrier lies between them. A vertical level keeps the atoms of its first charge, and has no attraction between electron and hole. Each method's edges are its own highest filled and lowest empty levels of the same cell with nothing added. They can be tail states, and they and the film's own traps can lie on the miscoordinated atoms that a fast quench leaves. U is the level at which a charge gains an electron less that at which it loses one. It is given only at sites where every carrier is on or beside the defect, and the spin on the Te changes in both steps with no bond between anions made or broken, so its mean needn't be the difference of the mean levels. A carrier counts as spread if under about half of it lies in a sphere of 15 atoms' volume. So small a cell can't hold a shallow, hydrogen-like state. A state with no unpaired electron is spin-restricted. Each method has its own state of each charge, which is the lowest that it found, except that one with a spread carrier has to be 0.7 eV lower to count, and one with a carrier trapped elsewhere 0.5 eV. Charges that weren't tried can be lower, as the film itself can trap further carriers. A bond is any contact within 0.45 Å of the covalent radii's sum that no third atom bridges at over 80°. Formation energies have the Fermi level at the method's own valence edge, and exchange atoms with trigonal Te and Si. They leave out what the glass itself gained, where undoing the defect shows a gain. If the Te held all the change, its formal valence would be the charge plus 4. An atom's spin or share is that in its Voronoi cell.", "charges_tried": ["+2", "+1", "0", "−1"], "site": "2 of 6", "place_angstrom": [10.44, 10.63, 9.03], "bonds_of_the_Si_that_was_there_in_r2scan": "N at 1.70, N at 1.71, N at 1.73, N at 1.79 Å", "the_host_cells_atoms_by_number_of_bonds_in_r2scan": {"N": {"3": 44}, "O": {"2": 21, "3": 1}, "Si": {"4": 43, "5": 1}}, "structure_before_relaxing_made_from_the_r2scan_host": {"lattice_angstrom": [[11.263, -0.016, 0.034], [-0.017, 10.903, 0.056], [0.034, 0.056, 10.665]], "positions_angstrom": {"N1": [6.02, 0.72, 3.54], "N2": [8.65, 7.94, 7.77], "N3": [4.71, 7.51, 4.01], "N4": [7.74, 3.04, 8.18], "N5": [6.32, 3.41, 5.76], "N6": [2.37, 7.29, 5.45], "N7": [6.5, 10.7, 0.97], "N8": [9.62, 5.68, 1.91], "N9": [10.69, 3.6, 8.2], "N10": [6.73, 6.62, 5.93], "N11": [1.25, 10.53, 1.09], "N12": [2.36, 8.03, 0.31], "N13": [1.79, 3.39, 8.07], "N14": [4.74, 6.95, 9.86], "N15": [2.64, 7.97, 8.29], "N16": [6.69, 5.69, 8.48], "N17": [4.61, 8.49, 6.54], "N18": [7.08, 6.24, 0.83], "N19": [3.99, 10.61, 2.2], "N20": [11.16, 1.14, 9.6], "N21": [6.16, 3.87, 10.51], "N22": [10.05, 3.63, 3.53], "N23": [0.13, 8.1, 6.72], "N24": [7.45, 0.67, 6.04], "N25": [9.88, 1.01, 4.5], "N26": [3.45, 3.3, 0.99], "N27": [0.91, 2.76, 0.24], "N28": [10.05, 10.53, 7.37], "N29": [9.3, 9.41, 5.38], "N30": [0.41, 9.38, 9.29], "N31": [7.08, 8.58, 10.02], "N32": [9.05, 10.04, 9.87], "N33": [0.37, 3.45, 5.36], "N34": [3.88, 5.75, 7.33], "N35": [4.93, 4.99, 4.56], "N36": [2.87, 6.47, 2.73], "N37": [0.07, 6.18, 4.13], "N38": [4.34, 9.75, 10.13], "N39": [4.14, 2.52, 3.79], "N40": [4.3, 4.11, 8.98], "N41": [4.5, 10.82, 5.25], "N42": [9.05, 2.83, 6.14], "N43": [6.81, 9.15, 4.66], "N44": [0.33, 7.7, 1.61], "O45": [0.87, 5.58, 6.73], "O46": [2.13, 9.99, 6.81], "O47": [8.67, 4.71, 10.08], "O48": [5.34, 8.25, 1.4], "O49": [2.15, 9.01, 3.32], "O50": [10.62, 1.09, 1.84], "O51": [9.45, 7.24, 10.31], "O52": [1.65, 5.37, 0.57], "O53": [4.24, 11.06, 7.78], "O54": [6.55, 0.19, 8.98], "O55": [9.15, 7.69, 3.39], "O56": [7.66, 3.94, 2.01], "O57": [3.64, 3.22, 6.32], "O58": [5.13, 4.85, 2.14], "O59": [8.9, 5.35, 7.1], "O60": [8.79, 10.11, 2.89], "O61": [8.21, 1.54, 2.19], "O62": [2.38, 0.68, 3.57], "O63": [4.5, 1.57, 9.88], "O64": [5.68, 2.27, 1.63], "O65": [7.86, 5.13, 4.17], "O66": [1.39, 3.97, 2.74], "Si67": [9.17, 3.78, 7.54], "Si68": [4.98, 9.83, 1.1], "Si69": [5.76, 7.96, 5.31], "Si70": [3.78, 10.08, 6.59], "Si71": [7.27, 4.25, 9.29], "Si72": [7.35, 10.28, 10.2], "Si73": [10.47, 6.95, 2.75], "Si74": [2.31, 10.43, 2.49], "Si75": [4.16, 0.69, 3.67], "Si76": [7.44, 2.35, 6.53], "Si77": [3.55, 8.22, 9.74], "Si78": [7.74, 6.49, 7.34], "Si79": [1.84, 6.79, 1.35], "Si80": [8.65, 8.37, 9.45], "Si81": [8.77, 5.95, 0.44], "Si82": [2.97, 7.76, 3.92], "Si83": [6.52, 4.7, 1.21], "Si84": [4.6, 3.12, 10.29], "Si85": [6.26, 10.78, 5.0], "Si86": [4.7, 3.4, 5.12], "Si87": [1.82, 3.86, 1.15], "Si88": [3.39, 7.29, 6.86], "Si89": [8.44, 8.99, 4.02], "Si90": [8.8, 4.58, 2.96], "Si91": [3.3, 4.08, 7.65], "Si92": [0.54, 2.77, 9.19], "Si93": [6.69, 1.04, 2.08], "Si94": [9.17, 0.13, 5.87], "Si95": [4.92, 0.19, 9.16], "Si96": [4.42, 5.98, 3.3], "Si97": [4.96, 5.7, 8.7], "Si98": [6.57, 5.06, 5.15], "Si99": [0.39, 1.11, 0.57], "Si100": [9.43, 0.71, 2.86], "Si101": [6.05, 7.44, 0.16], "Si102": [0.29, 4.42, 3.88], "Si103": [0.62, 4.0, 6.96], "Si104": [0.92, 8.96, 0.34], "Si105": [0.73, 6.83, 5.68], "Si106": [1.29, 8.92, 7.8], "Si107": [9.85, 8.82, 6.84], "Si108": [4.48, 3.11, 2.29], "Si109": [10.15, 2.64, 4.91], "Te110": [10.44, 10.63, 9.03]}}, "gap_in_hse06_ev": 4.63, "gap_in_r2scan_ev": 3.67, "levels": [{"charges": "+2/+1", "above_valence_edge_in_hse06_ev": -0.11, "below_conduction_edge_in_hse06_ev": 4.73, "above_valence_edge_in_r2scan_ev": -0.91, "notes_on_hse06": ["Here it lies below the valence edge, so charge +2 is at best metastable.", "Here a carrier lies mainly on the film's atoms beyond the defect's first neighbours at charge +1, in a trap that the film has anyway or that the defect made."]}, {"charges": "+1/0", "above_valence_edge_in_hse06_ev": 0.65, "below_conduction_edge_in_hse06_ev": 3.98, "above_valence_edge_in_r2scan_ev": 0.06, "notes_on_hse06": ["Here a carrier lies mainly on the film's atoms beyond the defect's first neighbours at charge +1, in a trap that the film has anyway or that the defect made."]}, {"charges": "0/−1", "above_valence_edge_in_hse06_ev": 3.83, "below_conduction_edge_in_hse06_ev": 0.8, "above_valence_edge_in_r2scan_ev": 3.1}], "vertical_levels": [{"from_charge": "+2", "to_charge": "+1", "above_valence_edge_in_hse06_ev": 2.62, "below_conduction_edge_in_hse06_ev": 2.01}, {"from_charge": "0", "to_charge": "−1", "above_valence_edge_in_hse06_ev": 4.9, "below_conduction_edge_in_hse06_ev": -0.27, "notes_on_hse06": ["Here it lies within the conduction band."]}, {"from_charge": "−1", "to_charge": "0", "above_valence_edge_in_hse06_ev": 2.72, "below_conduction_edge_in_hse06_ev": 1.91}], "states_in_hse06": [{"charge": "+2", "unpaired_electrons": 0, "formation_energy_in_r2scan_ev": 7.11, "correction_included_in_hse06_ev": 1.43, "bonds_of_the_added_Te": "N at 1.85, N at 1.86, N at 1.89, N at 1.93 Å", "other_minima": [{"uncorrected_energy_over_this_in_hse06_ev": 0.12, "unpaired_electrons": 2, "carriers": "some trapped elsewhere in the film"}], "unpaired_electrons_tried_in_either_method": [0, 2], "starts": {"HSE06": 2, "r²SCAN": 14}, "largest_force_ev_per_angstrom": 0.016, "relaxed_positions_of_atoms_that_moved_over_0.15_angstrom": {"N20": [11.24, 1.29, 9.68], "N28": [10.06, 10.53, 7.21], "Si72": [7.2, 10.24, 10.2], "Si92": [0.6, 2.96, 9.23], "Si94": [9.09, 0.17, 5.74], "Si99": [0.47, 1.19, 0.68]}}, {"charge": "+1", "unpaired_electrons": 1, "carriers": "some trapped elsewhere in the film", "lowest_of_the_charges_tried_at_fermi_levels": "below 0.65 eV", "formation_energy_in_r2scan_ev": 6.2, "correction_included_in_hse06_ev": 0.45, "bonds_of_the_added_Te": "N at 1.93, N at 1.95, N at 1.97 Å", "atoms_with_most_spin": [{"atom": "N30", "spin": 0.84, "from_the_added_atom_angstrom": 3.3, "bonds": "Si at 1.79, Si at 1.79 Å"}], "other_minima": [{"uncorrected_energy_over_this_in_hse06_ev": 0.73, "unpaired_electrons": 1, "carriers": "on or beside the defect"}], "unpaired_electrons_tried_in_either_method": [1], "starts": {"HSE06": 3, "r²SCAN": 13}, "largest_force_ev_per_angstrom": 0.022, "relaxed_positions_of_atoms_that_moved_over_0.15_angstrom": {"N20": [11.4, 1.03, 9.51], "N28": [9.97, 10.63, 7.26], "N30": [0.54, 9.2, 9.4], "O50": [10.54, 1.04, 1.68], "Si72": [7.2, 10.21, 10.27], "Si94": [9.12, 0.16, 5.72], "Te110": [9.57, 11.59, 8.88]}}, {"charge": "0", "unpaired_electrons": 0, "carriers": "on or beside the defect", "lowest_of_the_charges_tried_at_fermi_levels": "above 0.65 eV and below 3.83 eV", "formation_energy_in_r2scan_ev": 6.27, "bonds_of_the_added_Te": "N at 1.93, N at 1.95, N at 1.95 Å", "unpaired_electrons_tried_in_either_method": [0, 2], "starts": {"HSE06": 1, "r²SCAN": 18}, "largest_force_ev_per_angstrom": 0.01, "relaxed_positions_of_atoms_that_moved_over_0.15_angstrom": {"N20": [11.38, 1.12, 9.52], "N28": [9.97, 10.62, 7.24], "N30": [0.45, 9.18, 9.37], "O50": [10.54, 1.05, 1.68], "Si72": [7.21, 10.21, 10.25], "Si94": [9.11, 0.14, 5.71], "Te110": [9.61, 11.58, 8.87]}}, {"charge": "−1", "unpaired_electrons": 1, "carriers": "on or beside the defect", "lowest_of_the_charges_tried_at_fermi_levels": "above 3.83 eV", "formation_energy_in_r2scan_ev": 9.36, "correction_included_in_hse06_ev": 0.06, "bonds_of_the_added_Te": "N at 1.98, N at 2.02, N at 2.09 Å", "atoms_with_most_spin": [{"atom": "Te110", "spin": 0.5}, {"atom": "N28", "spin": 0.13, "from_the_added_atom_angstrom": 2.1, "bonds": "Si at 1.74, Si at 1.76, Te at 2.09 Å"}], "unpaired_electrons_tried_in_either_method": [1], "starts": {"HSE06": 1, "r²SCAN": 26}, "largest_force_ev_per_angstrom": 0.024, "relaxed_positions_of_atoms_that_moved_over_0.15_angstrom": {"N20": [11.39, 1.14, 9.5], "N30": [0.49, 9.17, 9.39], "Te110": [9.49, 11.76, 9.01]}}]}